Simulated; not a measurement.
{"material": "ZrW₂ on BeTe(001)", "family": "metallic compounds on III–V and II–VI semiconductors", "design": {"semiconductor": "BeTe", "face": "(001)", "contact": "ZrW2"}, "name": "ZrW₂ on BeTe(001)", "semiconductor": "BeTe", "semiconductor_face": "(001)", "contact": "ZrW2", "contact_structure": "relaxed from COD 1540828", "contact_space_group": "Fd-3m", "spin": "none, so any magnetic order is left out", "terminating_element": null, "segregated_element": null, "method": "Periodic cells of alternating semiconductor and contact, each with two interfaces and its own orientation of the contact, which takes the strain. The learned potential PET-MAD chose each cell's endings and arrangement. Our DFT code then relaxed all but the semiconductor's middle in r²SCAN (PAW, 480 eV). A barrier joins r²SCAN's Fermi level to the bulk's HSE06 band edges through the electrostatic potential in that middle, with spin–orbit coupling in the valence edge. It and the interface energy are means of the cell's two interfaces. The interface energy is against the bulk semiconductor and the strained contact, whose strain energy is the learned potential's, at the chemical potentials given, which are in the middle of any range that is left free, and against the pure element for any added atoms. That with no reservoir has each cell at the potentials that favour it least, of those that the two crystals allow. A relaxation has settled once its forces are under 0.12 eV/Å and the next step promises under 0.03 eV, or once they are under 0.35 eV/Å and two steps have gained under 0.03 eV.", "check_against_measurements": {"summary": "This method failed its comparison with measurements on such contacts. Against 47 published barriers of cleanly laid contacts on III–V crystals, nearly all pure metals and two on an antimony-covered face, it was 0.30 eV off (root mean square), and 0.19 eV too low on average. The difference between two contacts on one crystal was 0.22 eV off, which is worse than the 0.17 eV of predicting none, though the difference between two semiconductors under one metal did beat that. These compounds, the ordered alloys and interface energies are unchecked. So these values are this method's, and aren't known to be a real contact's.", "properties": {}}, "notes": ["every interface is clean and at 0 K; the search lets the outer 3 to 4 Å of each crystal mix, which for a reactive metal can take up most or all of the contact, as that may be only 11 Å thick", "the search is short and can miss the lowest arrangement, and the barriers have no image lowering or band bending", "the k-mesh is shifted to leave out the zone's centre, so states at a band's very edge aren't sampled; a negative barrier means that the Fermi level lies in the band, and its size is rough", "VASP supplied the band edges' small steps from the k-mesh to the true extrema, and the spin–orbit shift", "the comparison with measurements above has no II–VI crystal; in a separate one, electron barriers on ZnS, ZnTe and CdTe were nearly 0.4 eV too low"], "caution": "Some of these results are doubtful; see the notes after them.", "electron_barrier_eV": 1.61, "hole_barrier_eV": 0.8, "hse06_band_gap_eV": 2.41, "interface_energy_J_per_m2": 0.68, "interface_energy_with_no_reservoir_J_per_m2": 1.1, "values_are": "means over the cells", "cells_without_a_result": 0, "barrier_standard_error_eV": 0.32, "barrier_standard_error_is": "from the difference between a cell's two interfaces", "chemical_potentials_against_the_elements_eV": {"Be": -0.47, "Te": -0.47, "Zr": -0.21, "W": -0.1}, "cells": [{"contact_face": "(111)", "contact_strains_percent": [4.9, 0.9], "area_angstrom2": 80.1, "formula": "Be40Te46W37Zr25", "electron_barrier_eV": 1.13, "hole_barrier_eV": 1.28, "interface_energy_J_per_m2": 0.61, "rough_electron_barriers_at_the_semiconductors_upper_and_lower_faces_from_the_field_in_its_middle_eV": [1.25, 1.01], "k_mesh": [6, 2, 1], "largest_force_eV_per_angstrom": 0.116, "relaxation_settled": true, "thickest_mixed_layer_angstrom": 0.3, "contact_atoms": 62, "contact_atoms_over_3.6_angstrom_from_the_semiconductors": 42, "structure_from_the_learned_potential": {"lattice_angstrom": [[4.002, 4.002, 0.0], [-12.007, 8.005, 0.0], [-2.113, 1.828, 40.273]], "species": ["W", "W", "W", "W", "W", "W", "W", "W", "W", "Zr", "Zr", "Zr", "W", "W", "Zr", "Zr", "Zr", "Zr", "Te", "Te", "Te", "Te", "Te", "Be", "Be", "Be", "Be", "Be", "Te", "Te", "Te", "Te", "Te", "Be", "Be", "Be", "Be", "Be", "Te", "Te", "Te", "Te", "Te", "Be", "Be", "Be", "Be", "Be", "Te", "Te", "Te", "Te", "Te", "Be", "Be", "Be", "Be", "Be", "Te", "Te", "Te", "Te", "Te", "Be", "Be", "Be", "Be", "Be", "Te", "Te", "Te", "Te", "Te", "Be", "Be", "Be", "Be", "Be", "Te", "Te", "Te", "Te", "Te", "Be", "Be", "Be", "Be", "Be", "Te", "Te", "Te", "Te", "Te", "Be", "Be", "Be", "Be", "Be", "Te", "Te", "Te", "Te", "Te", "Zr", "Zr", "Zr", "Te", "W", "W", "Zr", "Zr", "Zr", "W", "W", "W", "W", "W", "W", "W", "W", "W", "Zr", "Zr", "Zr", "W", "W", "W", "Zr", "Zr", "Zr", "W", "W", "W", "W", "W", "W", "W", "W", "W", "Zr", "Zr", "Zr", "W", "W", "W", "Zr", "Zr", "Zr"], "cartesian_positions_angstrom": [[-6.53, 4.481, -15.82], [-9.839, 7.804, -15.782], [-4.525, 6.469, -15.788], [-7.197, 7.156, -15.794], [-1.885, 5.744, -15.764], [-1.252, 3.042, -15.736], [-0.549, 0.448, -15.736], [0.757, 5.061, -15.728], [-7.847, 9.817, -15.741], [-5.161, 9.135, -14.282], [1.474, 2.417, -14.254], [-3.984, 3.751, -14.132], [-2.992, 7.0, -13.759], [-8.271, 8.265, -13.601], [-1.834, 1.449, -13.356], [-0.936, 4.547, -13.296], [-6.069, 6.074, -13.314], [-7.258, 11.436, -13.288], [-8.298, 6.142, -11.516], [0.185, 2.111, -11.388], [-3.904, 5.886, -11.377], [0.128, 6.28, -11.27], [-8.154, 9.814, -11.172], [-6.074, 5.998, -10.071], [-1.876, 2.034, -9.897], [-1.938, 5.983, -9.884], [-6.12, 10.003, -9.86], [1.988, 1.992, -9.722], [-6.034, 4.032, -8.584], [-6.009, 7.948, -8.566], [2.026, 4.051, -8.469], [-1.93, 4.015, -8.479], [-10.054, 7.966, -8.426], [-4.008, 4.023, -7.117], [-4.014, 7.987, -7.106], [-8.0, 7.976, -7.078], [0.033, 4.038, -7.033], [3.988, 3.997, -7.003], [0.006, 2.018, -5.654], [-8.004, 5.979, -5.686], [-8.007, 9.977, -5.662], [-0.002, 6.04, -5.676], [-4.0, 6.001, -5.693], [-6.004, 10.006, -4.245], [-2.001, 6.004, -4.245], [-6.004, 6.004, -4.245], [2.001, 2.001, -4.245], [-2.001, 2.001, -4.245], [-10.006, 8.005, -2.83], [-2.001, 8.005, -2.83], [-6.004, 8.005, -2.83], [2.001, 4.002, -2.83], [-2.001, 4.002, -2.83], [-4.002, 8.005, -1.415], [0.0, 4.002, -1.415], [-4.002, 4.002, -1.415], [-8.005, 8.005, -1.415], [4.002, 4.002, -1.415], [-8.005, 6.004, 0.0], [0.0, 6.004, 0.0], [-4.002, 6.004, 0.0], [-8.005, 10.006, 0.0], [0.0, 2.001, 0.0], [-2.001, 6.004, 1.415], [2.001, 2.001, 1.415], [-2.001, 2.001, 1.415], [-6.004, 6.004, 1.415], [-6.004, 10.006, 1.415], [-2.001, 8.005, 2.83], [2.001, 4.002, 2.83], [-2.001, 4.002, 2.83], [-6.004, 8.005, 2.83], [-10.006, 8.005, 2.83], [0.0, 4.002, 4.245], [-8.005, 8.005, 4.245], [4.002, 4.002, 4.245], [-4.002, 4.002, 4.245], [-4.002, 8.005, 4.245], [-0.008, 6.011, 5.674], [-8.015, 9.991, 5.659], [-0.021, 1.997, 5.655], [-3.992, 6.002, 5.689], [-7.979, 6.008, 5.67], [-5.995, 9.992, 7.033], [-10.035, 9.984, 7.042], [-2.015, 1.993, 7.067], [-5.984, 6.017, 7.106], [-1.992, 6.031, 7.102], [-10.079, 7.978, 8.439], [-1.963, 3.992, 8.489], [-5.94, 8.039, 8.51], [1.966, 3.966, 8.487], [-5.999, 4.024, 8.576], [-8.023, 8.055, 9.712], [-3.939, 4.012, 9.882], [-8.061, 11.925, 9.896], [-0.001, 3.931, 9.941], [-3.987, 8.08, 10.049], [0.263, 5.99, 11.245], [-8.407, 9.88, 11.233], [-8.058, 6.287, 11.284], [-3.791, 5.898, 11.447], [-0.055, 1.835, 11.495], [-0.635, 4.184, 13.27], [-6.009, 5.447, 13.353], [-7.038, 11.137, 13.322], [-5.136, 8.36, 13.596], [1.83, 2.08, 13.592], [-3.785, 3.337, 13.719], [-1.484, 1.132, 14.182], [-8.104, 7.932, 14.275], [-2.849, 6.368, 14.354], [-0.171, 5.773, 15.761], [0.539, 3.127, 15.757], [-8.76, 10.518, 15.772], [-2.173, 3.774, 15.784], [-6.115, 9.828, 15.816], [-10.778, 8.523, 15.793], [-4.869, 4.428, 15.872], [-7.534, 5.097, 15.874], [-5.538, 7.072, 15.966], [-1.492, 1.134, 17.41], [-8.174, 7.809, 17.469], [-2.842, 6.415, 17.5], [-7.274, 10.939, 17.971], [-5.968, 5.54, 18.042], [-0.612, 4.226, 17.96], [1.613, 2.035, 18.485], [-5.071, 8.69, 18.531], [-3.727, 3.325, 18.528], [-9.739, 7.376, 20.146], [-4.406, 6.012, 20.188], [0.932, 4.695, 20.146], [-7.737, 9.378, 20.146], [-2.41, 8.012, 20.178], [-1.07, 2.694, 20.145], [3.603, 4.041, 20.137], [-7.077, 6.698, 20.17], [-1.733, 5.344, 20.17], [1.59, 2.053, 21.778], [-5.079, 8.701, 21.797], [-3.75, 3.356, 21.817], [-8.196, 7.836, 22.314], [-2.868, 6.46, 22.348], [-1.522, 1.157, 22.323], [-7.305, 10.956, 22.833], [-5.992, 5.579, 22.872], [-0.637, 4.253, 22.859]]}, "structure_relaxed_in_r2scan": {"lattice_angstrom": [[4.002, 4.002, 0.0], [-12.007, 8.005, 0.0], [-2.069, 1.788, 40.161]], "species": ["W", "W", "W", "W", "W", "W", "W", "W", "W", "Zr", "Zr", "Zr", "W", "W", "Zr", "Zr", "Zr", "Zr", "Te", "Te", "Te", "Te", "Te", "Be", "Be", "Be", "Be", "Be", "Te", "Te", "Te", "Te", "Te", "Be", "Be", "Be", "Be", "Be", "Te", "Te", "Te", "Te", "Te", "Be", "Be", "Be", "Be", "Be", "Te", "Te", "Te", "Te", "Te", "Be", "Be", "Be", "Be", "Be", "Te", "Te", "Te", "Te", "Te", "Be", "Be", "Be", "Be", "Be", "Te", "Te", "Te", "Te", "Te", "Be", "Be", "Be", "Be", "Be", "Te", "Te", "Te", "Te", "Te", "Be", "Be", "Be", "Be", "Be", "Te", "Te", "Te", "Te", "Te", "Be", "Be", "Be", "Be", "Be", "Te", "Te", "Te", "Te", "Te", "Zr", "Zr", "Zr", "Te", "W", "W", "Zr", "Zr", "Zr", "W", "W", "W", "W", "W", "W", "W", "W", "W", "Zr", "Zr", "Zr", "W", "W", "W", "Zr", "Zr", "Zr", "W", "W", "W", "W", "W", "W", "W", "W", "W", "Zr", "Zr", "Zr", "W", "W", "W", "Zr", "Zr", "Zr"], "cartesian_positions_angstrom": [[-6.537, 4.523, -15.798], [-9.854, 7.829, -15.756], [-4.534, 6.494, -15.768], [-7.206, 7.201, -15.774], [-1.909, 5.797, -15.738], [-1.257, 3.074, -15.727], [-0.573, 0.467, -15.71], [0.735, 5.124, -15.697], [-7.876, 9.846, -15.73], [-5.166, 9.178, -14.3], [1.43, 2.439, -14.257], [-3.993, 3.793, -14.162], [-3.001, 7.048, -13.734], [-8.298, 8.238, -13.591], [-1.84, 1.483, -13.322], [-0.898, 4.549, -13.285], [-6.052, 6.116, -13.294], [-7.278, 11.41, -13.256], [-8.322, 6.116, -11.541], [0.193, 2.026, -11.374], [-3.85, 5.881, -11.377], [0.133, 6.275, -11.266], [-8.153, 9.782, -11.145], [-6.065, 5.99, -10.104], [-1.862, 2.011, -9.922], [-1.912, 5.994, -9.866], [-6.116, 9.982, -9.86], [1.989, 1.992, -9.723], [-6.02, 4.036, -8.566], [-6.006, 7.936, -8.553], [2.025, 4.041, -8.454], [-1.925, 4.004, -8.478], [-10.052, 7.959, -8.415], [-3.998, 4.018, -7.119], [-4.008, 7.983, -7.115], [-7.999, 7.971, -7.083], [0.03, 4.03, -7.035], [3.992, 3.99, -7.008], [0.006, 2.012, -5.642], [-8.006, 5.976, -5.674], [-8.007, 9.975, -5.65], [-0.001, 6.035, -5.662], [-3.997, 6.001, -5.68], [-6.004, 10.006, -4.245], [-2.001, 6.004, -4.245], [-6.004, 6.004, -4.245], [2.001, 2.001, -4.245], [-2.001, 2.001, -4.245], [-10.006, 8.005, -2.83], [-2.001, 8.005, -2.83], [-6.004, 8.005, -2.83], [2.001, 4.002, -2.83], [-2.001, 4.002, -2.83], [-4.002, 8.005, -1.415], [0.0, 4.002, -1.415], [-4.002, 4.002, -1.415], [-8.005, 8.005, -1.415], [4.002, 4.002, -1.415], [-8.005, 6.004, 0.0], [0.0, 6.004, 0.0], [-4.002, 6.004, 0.0], [-8.005, 10.006, 0.0], [0.0, 2.001, 0.0], [-2.001, 6.004, 1.415], [2.001, 2.001, 1.415], [-2.001, 2.001, 1.415], [-6.004, 6.004, 1.415], [-6.004, 10.006, 1.415], [-2.001, 8.005, 2.83], [2.001, 4.002, 2.83], [-2.001, 4.002, 2.83], [-6.004, 8.005, 2.83], [-10.006, 8.005, 2.83], [0.0, 4.002, 4.245], [-8.005, 8.005, 4.245], [4.002, 4.002, 4.245], [-4.002, 4.002, 4.245], [-4.002, 8.005, 4.245], [-0.01, 6.013, 5.667], [-8.029, 9.995, 5.65], [-0.028, 1.998, 5.654], [-3.998, 6.005, 5.676], [-7.996, 6.007, 5.658], [-6.016, 9.992, 7.037], [-10.043, 9.99, 7.063], [-2.025, 1.997, 7.088], [-6.0, 6.016, 7.099], [-1.997, 6.032, 7.107], [-10.093, 7.972, 8.436], [-1.975, 4.005, 8.499], [-5.979, 8.032, 8.494], [1.942, 3.975, 8.504], [-6.017, 4.037, 8.556], [-8.045, 8.026, 9.744], [-3.965, 4.052, 9.891], [-8.079, 11.928, 9.911], [-0.024, 3.944, 10.002], [-4.022, 8.077, 10.02], [0.226, 6.036, 11.251], [-8.434, 9.877, 11.218], [-8.104, 6.245, 11.302], [-3.811, 5.953, 11.416], [-0.088, 1.829, 11.53], [-0.559, 4.182, 13.284], [-6.006, 5.438, 13.35], [-7.039, 11.07, 13.323], [-5.17, 8.33, 13.631], [1.814, 2.049, 13.601], [-3.718, 3.392, 13.729], [-1.418, 1.13, 14.253], [-8.124, 7.874, 14.303], [-2.83, 6.363, 14.357], [-0.151, 5.778, 15.775], [0.582, 3.142, 15.772], [-8.741, 10.507, 15.78], [-2.143, 3.781, 15.777], [-6.106, 9.826, 15.839], [-10.754, 8.524, 15.774], [-4.832, 4.417, 15.859], [-7.486, 5.103, 15.837], [-5.503, 7.052, 15.975], [-1.465, 1.139, 17.382], [-8.147, 7.818, 17.423], [-2.819, 6.417, 17.458], [-7.247, 10.949, 17.954], [-5.939, 5.527, 18.028], [-0.582, 4.234, 17.941], [1.638, 2.041, 18.456], [-5.046, 8.688, 18.504], [-3.705, 3.32, 18.502], [-9.713, 7.381, 20.102], [-4.386, 6.002, 20.15], [0.955, 4.7, 20.108], [-7.71, 9.378, 20.102], [-2.389, 8.005, 20.154], [-1.041, 2.697, 20.104], [3.63, 4.05, 20.094], [-7.053, 6.692, 20.134], [-1.716, 5.337, 20.128], [1.622, 2.064, 21.722], [-5.056, 8.694, 21.732], [-3.724, 3.355, 21.75], [-8.164, 7.841, 22.25], [-2.846, 6.456, 22.292], [-1.499, 1.159, 22.261], [-7.281, 10.964, 22.772], [-5.97, 5.583, 22.826], [-0.614, 4.248, 22.808]]}}, {"contact_face": "(311)", "contact_strains_percent": [4.9, -5.1], "area_angstrom2": 48.1, "formula": "Be23Te28W20Zr13", "electron_barrier_eV": 1.86, "hole_barrier_eV": 0.55, "interface_energy_J_per_m2": 0.72, "rough_electron_barriers_at_the_semiconductors_upper_and_lower_faces_from_the_field_in_its_middle_eV": [1.06, 2.65], "k_mesh": [6, 4, 1], "largest_force_eV_per_angstrom": 0.073, "relaxation_settled": true, "thickest_mixed_layer_angstrom": 0.8, "contact_atoms": 33, "contact_atoms_over_3.6_angstrom_from_the_semiconductors": 18, "structure_from_the_learned_potential": {"lattice_angstrom": [[4.002, 4.002, 0.0], [-8.005, 4.002, 0.0], [1.497, -3.676, 38.444]], "species": ["Zr", "W", "W", "W", "Zr", "W", "Zr", "Be", "Te", "Te", "Zr", "Te", "Te", "Be", "Be", "Te", "Te", "Te", "Be", "Be", "Be", "Te", "Te", "Te", "Be", "Be", "Be", "Te", "Te", "Te", "Be", "Be", "Be", "Te", "Te", "Te", "Be", "Be", "Be", "Te", "Te", "Te", "Be", "Be", "Be", "Te", "Te", "Te", "Be", "Be", "Be", "Te", "Te", "Te", "Be", "Be", "Zr", "Te", "Te", "Te", "Zr", "W", "W", "W", "Zr", "W", "Zr", "W", "W", "W", "Zr", "W", "Zr", "W", "W", "W", "Zr", "W", "Zr", "W", "W", "W", "Zr", "W"], "cartesian_positions_angstrom": [[-6.422, 4.106, -16.069], [-3.545, 3.257, -15.756], [2.514, 3.229, -15.749], [-1.524, 5.25, -15.694], [-0.666, 2.266, -15.639], [-3.829, 5.665, -14.468], [0.886, 4.825, -13.937], [3.842, 4.025, -13.894], [1.394, 1.899, -13.506], [-2.05, 3.641, -13.386], [-5.27, 3.25, -13.195], [-3.749, 6.649, -11.736], [0.1, 5.589, -11.158], [-1.974, 6.065, -9.88], [-2.345, 1.967, -9.378], [-5.987, 4.069, -8.598], [2.05, 3.891, -8.497], [-2.036, 4.075, -8.443], [-7.95, 3.993, -7.12], [-4.099, 4.005, -7.071], [0.074, 4.01, -7.065], [-4.004, 6.008, -5.65], [0.006, 1.992, -5.665], [-0.002, 6.01, -5.646], [-2.001, 2.001, -4.245], [-2.001, 6.004, -4.245], [2.001, 2.001, -4.245], [-2.001, 4.002, -2.83], [-6.004, 4.002, -2.83], [2.001, 4.002, -2.83], [0.0, 0.0, -1.415], [0.0, 4.002, -1.415], [-4.002, 4.002, -1.415], [0.0, 2.001, 0.0], [0.0, 6.004, 0.0], [-4.002, 6.004, 0.0], [-2.001, 6.004, 1.415], [2.001, 2.001, 1.415], [-2.001, 2.001, 1.415], [-6.004, 4.002, 2.83], [2.001, 4.002, 2.83], [-2.001, 4.002, 2.83], [0.0, 4.002, 4.245], [-4.002, 4.002, 4.245], [0.0, 0.0, 4.245], [0.021, 5.991, 5.647], [-4.027, 6.023, 5.669], [0.0, 1.991, 5.698], [-1.992, 6.011, 6.984], [-2.011, 1.923, 7.098], [1.993, 2.073, 7.132], [-1.996, 4.001, 8.377], [-5.984, 3.979, 8.431], [1.918, 4.029, 8.702], [-3.965, 4.081, 9.73], [-7.957, 3.988, 9.823], [-0.363, 3.951, 10.864], [-3.693, 6.002, 11.177], [0.753, 1.518, 11.628], [-3.346, 2.542, 11.683], [-1.91, 5.526, 13.376], [-1.072, 2.675, 13.43], [-5.135, 4.842, 13.491], [0.863, 4.472, 13.54], [3.757, 3.779, 13.837], [-3.508, 3.053, 14.552], [1.237, 2.279, 15.511], [-5.869, 3.403, 15.744], [-3.868, 5.406, 15.742], [-1.882, 1.397, 15.743], [-0.951, 4.474, 16.088], [3.769, 3.768, 16.915], [-3.494, 3.016, 17.768], [1.405, 4.123, 18.086], [-0.604, 2.115, 18.08], [-2.586, 6.117, 18.054], [-5.696, 5.214, 18.353], [-0.944, 4.474, 19.242], [3.771, 3.74, 20.07], [-3.317, 4.832, 20.357], [-5.322, 2.831, 20.364], [0.688, 2.835, 20.402], [-2.406, 1.945, 20.729], [-5.684, 5.189, 21.522]]}, "structure_relaxed_in_r2scan": {"lattice_angstrom": [[4.002, 4.002, 0.0], [-8.005, 4.002, 0.0], [1.502, -3.708, 38.451]], "species": ["Zr", "W", "W", "W", "Zr", "W", "Zr", "Be", "Te", "Te", "Zr", "Te", "Te", "Be", "Be", "Te", "Te", "Te", "Be", "Be", "Be", "Te", "Te", "Te", "Be", "Be", "Be", "Te", "Te", "Te", "Be", "Be", "Be", "Te", "Te", "Te", "Be", "Be", "Be", "Te", "Te", "Te", "Be", "Be", "Be", "Te", "Te", "Te", "Be", "Be", "Be", "Te", "Te", "Te", "Be", "Be", "Zr", "Te", "Te", "Te", "Zr", "W", "W", "W", "Zr", "W", "Zr", "W", "W", "W", "Zr", "W", "Zr", "W", "W", "W", "Zr", "W", "Zr", "W", "W", "W", "Zr", "W"], "cartesian_positions_angstrom": [[-6.407, 4.138, -16.062], [-3.548, 3.299, -15.794], [2.537, 3.252, -15.758], [-1.505, 5.306, -15.707], [-0.651, 2.302, -15.636], [-3.806, 5.696, -14.505], [0.877, 4.835, -13.942], [3.852, 4.03, -13.829], [1.395, 1.89, -13.503], [-2.07, 3.633, -13.424], [-5.206, 3.288, -13.201], [-3.7, 6.647, -11.737], [0.085, 5.588, -11.156], [-1.978, 6.043, -9.838], [-2.343, 1.958, -9.389], [-5.995, 4.049, -8.572], [2.036, 3.879, -8.491], [-2.048, 4.056, -8.432], [-7.97, 3.99, -7.11], [-4.107, 3.993, -7.054], [0.062, 4.001, -7.057], [-4.008, 6.003, -5.646], [0.005, 1.989, -5.659], [-0.003, 6.0, -5.638], [-2.001, 2.001, -4.245], [-2.001, 6.004, -4.245], [2.001, 2.001, -4.245], [-2.001, 4.002, -2.83], [-6.004, 4.002, -2.83], [2.001, 4.002, -2.83], [0.0, 0.0, -1.415], [0.0, 4.002, -1.415], [-4.002, 4.002, -1.415], [0.0, 2.001, 0.0], [0.0, 6.004, 0.0], [-4.002, 6.004, 0.0], [-2.001, 6.004, 1.415], [2.001, 2.001, 1.415], [-2.001, 2.001, 1.415], [-6.004, 4.002, 2.83], [2.001, 4.002, 2.83], [-2.001, 4.002, 2.83], [0.0, 4.002, 4.245], [-4.002, 4.002, 4.245], [0.0, 0.0, 4.245], [0.027, 5.992, 5.648], [-4.02, 6.021, 5.668], [0.009, 1.995, 5.695], [-1.985, 6.008, 6.985], [-2.0, 1.928, 7.094], [2.004, 2.063, 7.123], [-1.985, 4.003, 8.39], [-5.974, 3.973, 8.432], [1.937, 4.027, 8.681], [-3.956, 4.085, 9.713], [-7.95, 3.975, 9.816], [-0.361, 3.931, 10.909], [-3.726, 5.99, 11.174], [0.707, 1.479, 11.622], [-3.394, 2.54, 11.707], [-1.951, 5.557, 13.386], [-1.087, 2.686, 13.421], [-5.107, 4.898, 13.441], [0.866, 4.461, 13.537], [3.762, 3.772, 13.861], [-3.529, 3.073, 14.544], [1.222, 2.283, 15.524], [-5.878, 3.402, 15.76], [-3.883, 5.414, 15.757], [-1.904, 1.393, 15.733], [-0.962, 4.489, 16.071], [3.758, 3.772, 16.917], [-3.515, 3.029, 17.766], [1.396, 4.132, 18.072], [-0.609, 2.122, 18.071], [-2.598, 6.118, 18.057], [-5.699, 5.207, 18.362], [-0.953, 4.476, 19.228], [3.758, 3.742, 20.085], [-3.305, 4.831, 20.366], [-5.316, 2.826, 20.37], [0.692, 2.844, 20.382], [-2.399, 1.932, 20.716], [-5.672, 5.187, 21.532]]}}, {"contact_face": "(100)", "contact_strains_percent": [4.9, 4.9], "area_angstrom2": 64.1, "formula": "Be32Te36W27Zr18", "electron_barrier_eV": 1.84, "hole_barrier_eV": 0.56, "interface_energy_J_per_m2": 0.71, "rough_electron_barriers_at_the_semiconductors_upper_and_lower_faces_from_the_field_in_its_middle_eV": [1.33, 2.36], "k_mesh": [4, 4, 1], "largest_force_eV_per_angstrom": 0.034, "relaxation_settled": true, "thickest_mixed_layer_angstrom": 2.5, "contact_atoms": 45, "contact_atoms_over_3.6_angstrom_from_the_semiconductors": 25, "structure_from_the_learned_potential": {"lattice_angstrom": [[8.005, 0.0, 0.0], [0.0, 8.005, 0.0], [2.416, -1.013, 38.464]], "species": ["W", "W", "W", "W", "Zr", "Zr", "W", "W", "W", "W", "Zr", "Zr", "Be", "Te", "Te", "Be", "Zr", "Te", "Te", "Be", "Be", "Te", "Te", "Te", "Te", "Be", "Be", "Be", "Be", "Te", "Te", "Te", "Te", "Be", "Be", "Be", "Be", "Te", "Te", "Te", "Te", "Be", "Be", "Be", "Be", "Te", "Te", "Te", "Te", "Be", "Be", "Be", "Be", "Te", "Te", "Te", "Te", "Be", "Be", "Be", "Be", "Te", "Te", "Te", "Te", "Be", "Be", "Be", "Be", "Te", "Te", "Te", "Te", "Be", "Be", "Be", "Te", "Te", "Zr", "Te", "Te", "Zr", "Zr", "W", "W", "W", "Be", "Zr", "Zr", "W", "W", "W", "W", "Zr", "Zr", "W", "W", "W", "W", "Zr", "Zr", "W", "W", "W", "W", "Zr", "Zr", "W", "W", "W", "W", "Zr", "Zr"], "cartesian_positions_angstrom": [[1.147, 7.524, -15.78], [3.139, 5.512, -15.749], [5.123, 3.529, -15.737], [7.116, 1.535, -15.736], [0.14, 4.503, -14.935], [4.194, 0.493, -14.903], [5.23, 5.616, -14.035], [1.098, 1.526, -13.994], [7.156, 7.529, -13.907], [3.058, 3.595, -13.883], [2.152, 6.564, -13.195], [5.999, 2.607, -13.055], [7.159, 5.399, -12.619], [3.307, 1.255, -12.137], [0.682, 3.51, -12.059], [7.689, 1.007, -11.892], [5.508, 7.516, -11.561], [4.161, 4.874, -11.588], [0.257, 6.832, -10.975], [6.222, 1.904, -9.945], [1.708, 6.145, -9.048], [6.114, 3.944, -8.648], [5.841, 7.953, -8.554], [2.061, 3.955, -8.519], [2.013, 0.287, -8.372], [4.112, 3.992, -7.161], [0.02, 3.952, -7.126], [7.957, -0.004, -7.095], [3.964, 0.037, -6.981], [4.026, 5.985, -5.67], [4.022, 2.044, -5.633], [-0.019, 5.98, -5.681], [-0.02, 1.987, -5.65], [6.004, 2.001, -4.245], [6.004, 6.004, -4.245], [2.001, 2.001, -4.245], [2.001, 6.004, -4.245], [6.004, 4.002, -2.83], [6.004, 8.005, -2.83], [2.001, 4.002, -2.83], [2.001, 8.005, -2.83], [0.0, 0.0, -1.415], [0.0, 4.002, -1.415], [4.002, 0.0, -1.415], [4.002, 4.002, -1.415], [0.0, 2.001, 0.0], [0.0, 6.004, 0.0], [4.002, 2.001, 0.0], [4.002, 6.004, 0.0], [2.001, 6.004, 1.415], [2.001, 2.001, 1.415], [6.004, 6.004, 1.415], [6.004, 2.001, 1.415], [2.001, 8.005, 2.83], [2.001, 4.002, 2.83], [6.004, 8.005, 2.83], [6.004, 4.002, 2.83], [4.002, 4.002, 4.245], [4.002, 0.0, 4.245], [8.005, 4.002, 4.245], [8.005, 0.0, 4.245], [4.012, 6.0, 5.662], [3.996, 2.005, 5.676], [-0.004, 6.0, 5.668], [0.004, 1.999, 5.665], [2.016, 6.065, 7.054], [6.005, 1.975, 7.055], [5.997, 6.012, 7.081], [1.997, 1.951, 7.097], [1.985, 4.038, 8.49], [6.004, 0.009, 8.509], [6.056, 3.975, 8.495], [1.827, 7.985, 8.512], [3.867, 7.916, 9.597], [4.018, 3.981, 9.742], [0.015, 4.025, 9.955], [0.256, 1.915, 11.197], [4.111, 5.918, 11.23], [5.898, 0.258, 11.458], [7.916, 5.983, 11.69], [3.841, 2.315, 11.713], [2.43, 7.639, 12.801], [6.504, 3.494, 12.871], [5.657, 6.502, 13.566], [1.537, 2.53, 13.637], [3.479, 4.498, 13.662], [7.301, 0.53, 13.93], [4.6, 1.438, 14.53], [0.577, 5.466, 14.563], [3.521, 6.533, 15.34], [1.513, 0.547, 15.349], [5.526, 4.516, 15.373], [7.56, 2.512, 15.4], [2.574, 3.504, 16.293], [6.547, 7.484, 16.311], [3.568, 0.5, 17.209], [7.549, 4.522, 17.23], [1.552, 6.529, 17.202], [5.552, 2.505, 17.21], [4.551, 5.51, 18.117], [0.556, 1.502, 18.113], [5.554, 0.507, 19.051], [1.558, 4.506, 19.037], [7.556, 6.511, 19.042], [3.56, 2.504, 19.044], [6.556, 3.503, 19.968], [2.554, 7.517, 19.96], [7.553, 0.517, 20.882], [3.553, 4.513, 20.873], [5.557, 6.513, 20.876], [1.547, 2.507, 20.872], [0.567, 5.511, 21.762], [4.56, 1.498, 21.816]]}, "structure_relaxed_in_r2scan": {"lattice_angstrom": [[8.005, 0.0, 0.0], [0.0, 8.005, 0.0], [2.446, -1.016, 38.427]], "species": ["W", "W", "W", "W", "Zr", "Zr", "W", "W", "W", "W", "Zr", "Zr", "Be", "Te", "Te", "Be", "Zr", "Te", "Te", "Be", "Be", "Te", "Te", "Te", "Te", "Be", "Be", "Be", "Be", "Te", "Te", "Te", "Te", "Be", "Be", "Be", "Be", "Te", "Te", "Te", "Te", "Be", "Be", "Be", "Be", "Te", "Te", "Te", "Te", "Be", "Be", "Be", "Be", "Te", "Te", "Te", "Te", "Be", "Be", "Be", "Be", "Te", "Te", "Te", "Te", "Be", "Be", "Be", "Be", "Te", "Te", "Te", "Te", "Be", "Be", "Be", "Te", "Te", "Zr", "Te", "Te", "Zr", "Zr", "W", "W", "W", "Be", "Zr", "Zr", "W", "W", "W", "W", "Zr", "Zr", "W", "W", "W", "W", "Zr", "Zr", "W", "W", "W", "W", "Zr", "Zr", "W", "W", "W", "W", "Zr", "Zr"], "cartesian_positions_angstrom": [[1.123, 7.54, -15.783], [3.109, 5.542, -15.767], [5.082, 3.549, -15.741], [7.073, 1.559, -15.754], [0.111, 4.549, -14.962], [4.176, 0.492, -14.919], [5.177, 5.628, -14.068], [1.113, 1.541, -14.037], [7.12, 7.566, -13.977], [3.064, 3.608, -13.893], [2.129, 6.59, -13.185], [5.996, 2.569, -13.068], [7.153, 5.464, -12.64], [3.312, 1.283, -12.173], [0.621, 3.495, -12.078], [7.8, 0.92, -11.971], [5.504, 7.599, -11.63], [4.216, 4.866, -11.609], [0.226, 6.764, -10.926], [6.19, 1.915, -9.934], [1.676, 6.118, -8.984], [6.118, 3.939, -8.616], [5.841, 7.938, -8.573], [2.072, 3.924, -8.524], [2.023, 0.276, -8.383], [4.111, 3.989, -7.147], [0.031, 3.94, -7.113], [7.967, 0.003, -7.086], [3.972, 0.046, -6.982], [4.028, 5.991, -5.669], [4.021, 2.045, -5.627], [-0.021, 5.98, -5.683], [-0.019, 1.984, -5.646], [6.004, 2.001, -4.245], [6.004, 6.004, -4.245], [2.001, 2.001, -4.245], [2.001, 6.004, -4.245], [6.004, 4.002, -2.83], [6.004, 8.005, -2.83], [2.001, 4.002, -2.83], [2.001, 8.005, -2.83], [0.0, 0.0, -1.415], [0.0, 4.002, -1.415], [4.002, 0.0, -1.415], [4.002, 4.002, -1.415], [0.0, 2.001, 0.0], [0.0, 6.004, 0.0], [4.002, 2.001, 0.0], [4.002, 6.004, 0.0], [2.001, 6.004, 1.415], [2.001, 2.001, 1.415], [6.004, 6.004, 1.415], [6.004, 2.001, 1.415], [2.001, 8.005, 2.83], [2.001, 4.002, 2.83], [6.004, 8.005, 2.83], [6.004, 4.002, 2.83], [4.002, 4.002, 4.245], [4.002, 0.0, 4.245], [8.005, 4.002, 4.245], [8.005, 0.0, 4.245], [4.013, 5.991, 5.666], [3.998, 2.008, 5.678], [-0.0, 5.996, 5.672], [0.009, 1.997, 5.664], [2.02, 6.038, 7.064], [6.012, 1.969, 7.057], [5.999, 5.998, 7.084], [2.001, 1.939, 7.099], [1.986, 4.013, 8.522], [6.022, -0.002, 8.513], [6.071, 3.958, 8.511], [1.848, 7.967, 8.503], [3.877, 7.96, 9.608], [4.033, 3.98, 9.764], [0.026, 4.015, 10.024], [0.267, 1.868, 11.274], [4.137, 5.887, 11.263], [5.828, 0.271, 11.483], [7.924, 6.01, 11.714], [3.863, 2.344, 11.772], [2.481, 7.622, 12.831], [6.518, 3.548, 12.862], [5.653, 6.503, 13.608], [1.553, 2.552, 13.699], [3.49, 4.492, 13.674], [7.342, 0.479, 13.945], [4.601, 1.452, 14.576], [0.54, 5.551, 14.611], [3.525, 6.542, 15.356], [1.513, 0.567, 15.375], [5.52, 4.522, 15.381], [7.556, 2.535, 15.407], [2.55, 3.52, 16.32], [6.536, 7.501, 16.327], [3.546, 0.512, 17.213], [7.533, 4.532, 17.232], [1.543, 6.549, 17.22], [5.55, 2.522, 17.213], [4.543, 5.527, 18.118], [0.536, 1.524, 18.116], [5.533, 0.521, 19.031], [1.543, 4.521, 19.02], [7.544, 6.534, 19.029], [3.541, 2.52, 19.027], [6.542, 3.52, 19.938], [2.544, 7.537, 19.935], [7.543, 0.539, 20.839], [3.548, 4.535, 20.835], [5.544, 6.536, 20.832], [1.527, 2.52, 20.837], [0.56, 5.53, 21.72], [4.564, 1.512, 21.788]]}}], "notes_on_the_results": {"notes": ["in cells 1, 2 and 3 the two interfaces together are rich in the semiconductor's anions, as the search could choose among a face's endings and add atoms; a real contact with fewer to draw on could have another barrier", "at hole barriers under 0.00 eV the Fermi level is inside r²SCAN's own valence band, whose holes may hold the barrier up", "in 1 of its 3 cells the two crystals have mixed, so the interface isn't abrupt: the barrier there is that of the mixed layer found, and not of the contact's own crystal and face, and the interface energy includes the heat of that reaction, as far as this thin cell and short search let it go", "the search could add or remove atoms at the chemical potentials given, as if from a reservoir, and the interface energy includes what that gained; had the two crystals been their only source, with pure elements left over, the same cells would give 1.10 J/m², or less if those elements reacted in turn"]}, "run_times": ["structure search with the learned potential PET-MAD, 3 runs (84 to 148 atoms): 493 to 911 s each on 16 vCPUs (AMD EPYC).", "r²SCAN relaxation in our DFT code, 3 runs (84 to 148 atoms): 121 to 357 s each on 16 vCPUs (AMD EPYC, Intel Xeon).", "r²SCAN single point in our DFT code (148 atoms): 931 s on 16 vCPUs (AMD EPYC).", "r²SCAN single point in our DFT code, 2 runs (84 to 113 atoms): 91 to 154 s each on 16 vCPUs (AMD EPYC)."]}